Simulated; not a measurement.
{"series": "interstitial H in a stack of amorphous HfO₂ on monolayer WS₂, by its depth at interface 1, monolayer WS₂ under amorphous HfO₂", "what_changes": "its depth, and with it the local bonds and strain, and the potential of any built-in field, which in a glass is an accident of this small cell", "about": "These values are gathered from the members' own records, and the series may have further members that aren't given here. A pair of members is compared in the methods that have both. The methods disagree on it if two put it in opposite orders, each by more than any stated margin, and it's otherwise too close to tell if one is within that margin. Signs are counted likewise. A percentage is null where the mean size is within the margin. Agreement between methods doesn't show that they're right.", "quantities": [{"quantity": "the formation energy of charge 0, in eV, with atoms exchanged with their elements", "methods_and_checks": ["Plane-wave PAW DFT, with waves that fade out about a cutoff of 510 eV and end at 561, the one k-point (¼, ¼, ¼) and 0.01 eV of Gaussian smearing. The meta-GGA r²SCAN and the screened hybrid HSE06 each relaxed all the atoms, at a fixed lattice. In this stack r²SCAN has rVV10 and HSE06 has D3(BJ), and the others have no dispersion. In the model that corrects for periodic images, the sheet has its bulk crystal's permittivities over one layer's spacing, and a further 0.6 Å of vacuum, with smoothed edges, parts it from the insulator on each side. That width was fitted to the far atoms' potentials in 58 charged states of such stacks with glasses, and in five with h-BN. Each cell is a periodic stack of 200 to 350 atoms or so, and a charge's images are corrected for in a model of layered dielectrics. Each charge has the lowest form that a search found near that site with the charge kept at the defect. Where a level lies outside the stack's gap, one of its charges is only metastable, and may lie several eV over a form that gives its carrier to the bands. A layer's band edges are calculated apart, in the same functional on a k-mesh, and lined up by the potential at its inner atoms. They are the bulk material's, and lack a thin layer's confinement, though a monolayer's are those of the lone sheet. A crystal's have r²SCAN's shift from spin–orbit coupling, which nothing else has, and a glass's lie in the tails of its bands. Against 10 measured levels of dangling bonds at Si and SiC under SiO₂, HSE06 was 0.58 eV off on average (28% of the gap). That failed our check, as it did no better between like cases than predicting no change. On Si its +1/0 levels were on average 0.31 eV too low (28%), and its 0/−1 levels 0.13 eV too high (12%). On SiC those of a C adatom over a second-layer C, which may not be the measured centre, were 2.01 eV too high (62%). Against 46 measured levels of main-group defects in bulk crystals, placed in the middle of such stacks' channels, HSE06 gave a value for 43, and was 0.13 eV off on average (7% of the gap). That missed our marks, but beat predicting no change between like cases. Against 24 measured levels of transition metals placed likewise, HSE06 was 0.18 eV off on average (13% of the gap). That passed our check. Against 9 measured levels in insulators, which are less surely assigned, HSE06 gave a value for 7, and was 0.54 eV off on average (8% of the insulator's calculated gap), mostly too low. That missed our marks, but beat predicting no change between like cases. Against 36 measured valence offsets at insulators, HSE06 was 0.73 eV off on average (36% of their size), mostly too low. That missed our marks, but beat predicting no change between like cases. HSE06's isotropic hyperfine couplings were a median of 22% from 9 measured ones. That missed our marks, but beat predicting no change between like cases."], "members": [{"member": "0.4 Å into the monolayer WS₂ from interface 1, monolayer WS₂ under amorphous HfO₂ (started beside S7)", "note": "In charge +1 and −1 the atoms ended in different forms in HSE06 and r²SCAN, so part of their difference is one of structure.", "HSE06": 1.84, "HISS": 1.98, "r²SCAN": 1.83}, {"member": "0.4 Å into the monolayer WS₂ from interface 1, monolayer WS₂ under amorphous HfO₂ (started beside O124)", "note": "In charge −1 the atoms ended in different forms in HSE06 and r²SCAN, so part of their difference is one of structure.", "HSE06": 1.75, "HISS": 1.88, "r²SCAN": 1.76}, {"member": "0.4 Å into the monolayer WS₂ from interface 1, monolayer WS₂ under amorphous HfO₂ (started beside O160)", "note": "In charge −1 the atoms ended in different forms in HSE06 and r²SCAN, so part of their difference is one of structure.", "HSE06": 1.75, "HISS": 1.88, "r²SCAN": 1.76}, {"member": "4.3 Å into the amorphous HfO₂ from interface 1, monolayer WS₂ under amorphous HfO₂ (started beside O166)", "HSE06": 2.56, "HISS": 2.77, "r²SCAN": 2.46}, {"member": "6.0 Å into the amorphous HfO₂ from interface 1, monolayer WS₂ under amorphous HfO₂ (started beside O159)", "note": "In charge 0 the atoms ended in different forms in HSE06 and r²SCAN, so part of their difference is one of structure. In a cell of twice the area, charge +1 relaxed to other bonds, which is part of its change there. In a cell of twice the area, charge 0 ended with carriers in the bands, and with the stack rearranged far from the defect, so it may be bound only by the small cell.", "HSE06": 2.42, "HISS": 2.6, "r²SCAN": 2.1}], "agreement": {"margin": 0.05, "all methods": {"on_each_member's_sign": {"agree": 5, "disagree": 0}, "on_each_pair's_order": {"agree": 9, "disagree": 0, "too_close_to_tell": 1}}, "HISS against HSE06": {"on_each_member's_sign": {"agree": 5, "disagree": 0}, "on_each_pair's_order": {"agree": 9, "disagree": 0, "too_close_to_tell": 1}, "mean_difference": 0.158, "mean_absolute_difference_as_percent_of_the_mean_size": 7.7, "mean_absolute_difference_in_changes_between_members_as_percent_of_their_mean_size": 9.2}, "r²SCAN against HSE06": {"on_each_member's_sign": {"agree": 5, "disagree": 0}, "on_each_pair's_order": {"agree": 9, "disagree": 0, "too_close_to_tell": 1}, "mean_difference": -0.082, "mean_absolute_difference_as_percent_of_the_mean_size": 4.4, "mean_absolute_difference_in_changes_between_members_as_percent_of_their_mean_size": 33.6}}}, {"quantity": "the level +1/0, in eV over the valence edge of monolayer WS₂", "methods_and_checks": ["Plane-wave PAW DFT, with waves that fade out about a cutoff of 510 eV and end at 561, the one k-point (¼, ¼, ¼) and 0.01 eV of Gaussian smearing. The meta-GGA r²SCAN and the screened hybrid HSE06 each relaxed all the atoms, at a fixed lattice. In this stack r²SCAN has rVV10 and HSE06 has D3(BJ), and the others have no dispersion. In the model that corrects for periodic images, the sheet has its bulk crystal's permittivities over one layer's spacing, and a further 0.6 Å of vacuum, with smoothed edges, parts it from the insulator on each side. That width was fitted to the far atoms' potentials in 58 charged states of such stacks with glasses, and in five with h-BN. Each cell is a periodic stack of 200 to 350 atoms or so, and a charge's images are corrected for in a model of layered dielectrics. Each charge has the lowest form that a search found near that site with the charge kept at the defect. Where a level lies outside the stack's gap, one of its charges is only metastable, and may lie several eV over a form that gives its carrier to the bands. A layer's band edges are calculated apart, in the same functional on a k-mesh, and lined up by the potential at its inner atoms. They are the bulk material's, and lack a thin layer's confinement, though a monolayer's are those of the lone sheet. A crystal's have r²SCAN's shift from spin–orbit coupling, which nothing else has, and a glass's lie in the tails of its bands. Against 10 measured levels of dangling bonds at Si and SiC under SiO₂, HSE06 was 0.58 eV off on average (28% of the gap). That failed our check, as it did no better between like cases than predicting no change. On Si its +1/0 levels were on average 0.31 eV too low (28%), and its 0/−1 levels 0.13 eV too high (12%). On SiC those of a C adatom over a second-layer C, which may not be the measured centre, were 2.01 eV too high (62%). Against 46 measured levels of main-group defects in bulk crystals, placed in the middle of such stacks' channels, HSE06 gave a value for 43, and was 0.13 eV off on average (7% of the gap). That missed our marks, but beat predicting no change between like cases. Against 24 measured levels of transition metals placed likewise, HSE06 was 0.18 eV off on average (13% of the gap). That passed our check. Against 9 measured levels in insulators, which are less surely assigned, HSE06 gave a value for 7, and was 0.54 eV off on average (8% of the insulator's calculated gap), mostly too low. That missed our marks, but beat predicting no change between like cases. Against 36 measured valence offsets at insulators, HSE06 was 0.73 eV off on average (36% of their size), mostly too low. That missed our marks, but beat predicting no change between like cases. HSE06's isotropic hyperfine couplings were a median of 22% from 9 measured ones. That missed our marks, but beat predicting no change between like cases."], "members": [{"member": "in charge +1, 0.2 Å into the amorphous HfO₂ from interface 1, monolayer WS₂ under amorphous HfO₂; in charge 0, 0.4 Å into the monolayer WS₂ from interface 1, monolayer WS₂ under amorphous HfO₂ (started beside O124)", "note": "In HSE06 these two charges are never the lowest together. In charge −1 the atoms ended in different forms in HSE06 and r²SCAN, so part of their difference is one of structure.", "HSE06": 3.97, "HISS": 4.19, "TASK": 3.88, "r²SCAN": 3.53}, {"member": "in charge +1, 0.2 Å into the amorphous HfO₂ from interface 1, monolayer WS₂ under amorphous HfO₂; in charge 0, 0.4 Å into the monolayer WS₂ from interface 1, monolayer WS₂ under amorphous HfO₂ (started beside O160)", "note": "In HSE06 these two charges are never the lowest together. In charge −1 the atoms ended in different forms in HSE06 and r²SCAN, so part of their difference is one of structure.", "HSE06": 3.97, "HISS": 4.19, "TASK": 3.86, "r²SCAN": 3.53}, {"member": "in charge +1, 0.4 Å into the amorphous HfO₂ from interface 1, monolayer WS₂ under amorphous HfO₂; in charge 0, 0.4 Å into the monolayer WS₂ from interface 1, monolayer WS₂ under amorphous HfO₂ (started beside S7)", "note": "In HSE06 these two charges are never the lowest together. In charge +1 and −1 the atoms ended in different forms in HSE06 and r²SCAN, so part of their difference is one of structure.", "HSE06": 3.98, "HISS": 4.24, "TASK": 3.84, "r²SCAN": 3.53}, {"member": "in charge +1, 3.8 Å into the amorphous HfO₂ from interface 1, monolayer WS₂ under amorphous HfO₂; in charge 0, 4.3 Å into the amorphous HfO₂ from interface 1, monolayer WS₂ under amorphous HfO₂ (started beside O166)", "note": "In HSE06 these two charges are never the lowest together.", "HSE06": 4.37, "HISS": 4.62, "TASK": 4.31, "r²SCAN": 3.79}, {"member": "in charge +1, 5.9 Å into the amorphous HfO₂ from interface 2, monolayer WS₂ over amorphous HfO₂; in charge 0, 6.0 Å into the amorphous HfO₂ from interface 1, monolayer WS₂ under amorphous HfO₂ (started beside O159)", "note": "In HSE06 these two charges are never the lowest together. In charge 0 the atoms ended in different forms in HSE06 and r²SCAN, so part of their difference is one of structure. In a cell of twice the area, charge +1 relaxed to other bonds, which is part of its change there. In a cell of twice the area, charge 0 ended with carriers in the bands, and with the stack rearranged far from the defect, so it may be bound only by the small cell.", "HSE06": 4.7, "HISS": 4.95, "TASK": 4.71, "r²SCAN": 3.97}], "agreement": {"margin": 0.05, "HISS against HSE06": {"on_each_member's_sign": {"agree": 5, "disagree": 0}, "on_each_pair's_order": {"agree": 7, "disagree": 0, "too_close_to_tell": 3}, "mean_difference": 0.24, "mean_absolute_difference_as_percent_of_the_mean_size": 5.7, "mean_absolute_difference_in_changes_between_members_as_percent_of_their_mean_size": 5.9}, "TASK against HSE06": {"on_each_member's_sign": {"agree": 5, "disagree": 0}, "on_each_pair's_order": {"agree": 7, "disagree": 0, "too_close_to_tell": 3}, "mean_difference": -0.078, "mean_absolute_difference_as_percent_of_the_mean_size": 2.0, "mean_absolute_difference_in_changes_between_members_as_percent_of_their_mean_size": 18.8}, "r²SCAN against HSE06": {"on_each_member's_sign": {"agree": 5, "disagree": 0}, "on_each_pair's_order": {"agree": 7, "disagree": 0, "too_close_to_tell": 3}, "mean_difference": -0.528, "mean_absolute_difference_as_percent_of_the_mean_size": 12.6, "mean_absolute_difference_in_changes_between_members_as_percent_of_their_mean_size": 38.7}}}, {"quantity": "the formation energy of charge +1, in eV, with atoms exchanged with their elements and the Fermi level at the valence edge of monolayer WS₂", "methods_and_checks": ["Plane-wave PAW DFT, with waves that fade out about a cutoff of 510 eV and end at 561, the one k-point (¼, ¼, ¼) and 0.01 eV of Gaussian smearing. The meta-GGA r²SCAN and the screened hybrid HSE06 each relaxed all the atoms, at a fixed lattice. In this stack r²SCAN has rVV10 and HSE06 has D3(BJ), and the others have no dispersion. In the model that corrects for periodic images, the sheet has its bulk crystal's permittivities over one layer's spacing, and a further 0.6 Å of vacuum, with smoothed edges, parts it from the insulator on each side. That width was fitted to the far atoms' potentials in 58 charged states of such stacks with glasses, and in five with h-BN. Each cell is a periodic stack of 200 to 350 atoms or so, and a charge's images are corrected for in a model of layered dielectrics. Each charge has the lowest form that a search found near that site with the charge kept at the defect. Where a level lies outside the stack's gap, one of its charges is only metastable, and may lie several eV over a form that gives its carrier to the bands. A layer's band edges are calculated apart, in the same functional on a k-mesh, and lined up by the potential at its inner atoms. They are the bulk material's, and lack a thin layer's confinement, though a monolayer's are those of the lone sheet. A crystal's have r²SCAN's shift from spin–orbit coupling, which nothing else has, and a glass's lie in the tails of its bands. Against 10 measured levels of dangling bonds at Si and SiC under SiO₂, HSE06 was 0.58 eV off on average (28% of the gap). That failed our check, as it did no better between like cases than predicting no change. On Si its +1/0 levels were on average 0.31 eV too low (28%), and its 0/−1 levels 0.13 eV too high (12%). On SiC those of a C adatom over a second-layer C, which may not be the measured centre, were 2.01 eV too high (62%). Against 46 measured levels of main-group defects in bulk crystals, placed in the middle of such stacks' channels, HSE06 gave a value for 43, and was 0.13 eV off on average (7% of the gap). That missed our marks, but beat predicting no change between like cases. Against 24 measured levels of transition metals placed likewise, HSE06 was 0.18 eV off on average (13% of the gap). That passed our check. Against 9 measured levels in insulators, which are less surely assigned, HSE06 gave a value for 7, and was 0.54 eV off on average (8% of the insulator's calculated gap), mostly too low. That missed our marks, but beat predicting no change between like cases. Against 36 measured valence offsets at insulators, HSE06 was 0.73 eV off on average (36% of their size), mostly too low. That missed our marks, but beat predicting no change between like cases. HSE06's isotropic hyperfine couplings were a median of 22% from 9 measured ones. That missed our marks, but beat predicting no change between like cases."], "members": [{"member": "0.2 Å into the amorphous HfO₂ from interface 1, monolayer WS₂ under amorphous HfO₂ (started beside O124)", "note": "In charge −1 the atoms ended in different forms in HSE06 and r²SCAN, so part of their difference is one of structure.", "HSE06": -2.22, "HISS": -2.32, "r²SCAN": -1.77}, {"member": "0.2 Å into the amorphous HfO₂ from interface 1, monolayer WS₂ under amorphous HfO₂ (started beside O160)", "note": "In charge −1 the atoms ended in different forms in HSE06 and r²SCAN, so part of their difference is one of structure.", "HSE06": -2.22, "HISS": -2.32, "r²SCAN": -1.77}, {"member": "0.4 Å into the amorphous HfO₂ from interface 1, monolayer WS₂ under amorphous HfO₂ (started beside S7)", "note": "In charge +1 and −1 the atoms ended in different forms in HSE06 and r²SCAN, so part of their difference is one of structure.", "HSE06": -2.14, "HISS": -2.26, "r²SCAN": -1.7}, {"member": "3.8 Å into the amorphous HfO₂ from interface 1, monolayer WS₂ under amorphous HfO₂ (started beside O166)", "HSE06": -1.81, "HISS": -1.85, "r²SCAN": -1.33}, {"member": "5.9 Å into the amorphous HfO₂ from interface 2, monolayer WS₂ over amorphous HfO₂ (started beside O159)", "note": "In charge 0 the atoms ended in different forms in HSE06 and r²SCAN, so part of their difference is one of structure. In a cell of twice the area, charge +1 relaxed to other bonds, which is part of its change there. In a cell of twice the area, charge 0 ended with carriers in the bands, and with the stack rearranged far from the defect, so it may be bound only by the small cell.", "HSE06": -2.28, "HISS": -2.35, "r²SCAN": -1.87}], "agreement": {"margin": 0.05, "all methods": {"on_each_member's_sign": {"agree": 5, "disagree": 0}, "on_each_pair's_order": {"agree": 7, "disagree": 0, "too_close_to_tell": 3}}, "HISS against HSE06": {"on_each_member's_sign": {"agree": 5, "disagree": 0}, "on_each_pair's_order": {"agree": 7, "disagree": 0, "too_close_to_tell": 3}, "mean_difference": -0.086, "mean_absolute_difference_as_percent_of_the_mean_size": 4.0, "mean_absolute_difference_in_changes_between_members_as_percent_of_their_mean_size": 18.6}, "r²SCAN against HSE06": {"on_each_member's_sign": {"agree": 5, "disagree": 0}, "on_each_pair's_order": {"agree": 9, "disagree": 0, "too_close_to_tell": 1}, "mean_difference": 0.446, "mean_absolute_difference_as_percent_of_the_mean_size": 20.9, "mean_absolute_difference_in_changes_between_members_as_percent_of_their_mean_size": 14.7}}}, {"quantity": "the level 0/−1, in eV over the valence edge of monolayer WS₂", "methods_and_checks": ["Plane-wave PAW DFT, with waves that fade out about a cutoff of 510 eV and end at 561, the one k-point (¼, ¼, ¼) and 0.01 eV of Gaussian smearing. The meta-GGA r²SCAN and the screened hybrid HSE06 each relaxed all the atoms, at a fixed lattice. In this stack r²SCAN has rVV10 and HSE06 has D3(BJ), and the others have no dispersion. In the model that corrects for periodic images, the sheet has its bulk crystal's permittivities over one layer's spacing, and a further 0.6 Å of vacuum, with smoothed edges, parts it from the insulator on each side. That width was fitted to the far atoms' potentials in 58 charged states of such stacks with glasses, and in five with h-BN. Each cell is a periodic stack of 200 to 350 atoms or so, and a charge's images are corrected for in a model of layered dielectrics. Each charge has the lowest form that a search found near that site with the charge kept at the defect. Where a level lies outside the stack's gap, one of its charges is only metastable, and may lie several eV over a form that gives its carrier to the bands. A layer's band edges are calculated apart, in the same functional on a k-mesh, and lined up by the potential at its inner atoms. They are the bulk material's, and lack a thin layer's confinement, though a monolayer's are those of the lone sheet. A crystal's have r²SCAN's shift from spin–orbit coupling, which nothing else has, and a glass's lie in the tails of its bands. Against 10 measured levels of dangling bonds at Si and SiC under SiO₂, HSE06 was 0.58 eV off on average (28% of the gap). That failed our check, as it did no better between like cases than predicting no change. On Si its +1/0 levels were on average 0.31 eV too low (28%), and its 0/−1 levels 0.13 eV too high (12%). On SiC those of a C adatom over a second-layer C, which may not be the measured centre, were 2.01 eV too high (62%). Against 46 measured levels of main-group defects in bulk crystals, placed in the middle of such stacks' channels, HSE06 gave a value for 43, and was 0.13 eV off on average (7% of the gap). That missed our marks, but beat predicting no change between like cases. Against 24 measured levels of transition metals placed likewise, HSE06 was 0.18 eV off on average (13% of the gap). That passed our check. Against 9 measured levels in insulators, which are less surely assigned, HSE06 gave a value for 7, and was 0.54 eV off on average (8% of the insulator's calculated gap), mostly too low. That missed our marks, but beat predicting no change between like cases. Against 36 measured valence offsets at insulators, HSE06 was 0.73 eV off on average (36% of their size), mostly too low. That missed our marks, but beat predicting no change between like cases. HSE06's isotropic hyperfine couplings were a median of 22% from 9 measured ones. That missed our marks, but beat predicting no change between like cases."], "members": [{"member": "in charge 0, 0.4 Å into the monolayer WS₂ from interface 1, monolayer WS₂ under amorphous HfO₂; in charge −1, 1.0 Å into the amorphous HfO₂ from interface 1, monolayer WS₂ under amorphous HfO₂ (started beside S7)", "note": "In HSE06 these two charges are never the lowest together. In charge +1 and −1 the atoms ended in different forms in HSE06 and r²SCAN, so part of their difference is one of structure.", "HSE06": 0.54, "HISS": 0.62, "TASK": 0.52, "r²SCAN": 0.19}, {"member": "in charge 0, 0.4 Å into the monolayer WS₂ from interface 1, monolayer WS₂ under amorphous HfO₂; in charge −1, 0.9 Å into the amorphous HfO₂ from interface 1, monolayer WS₂ under amorphous HfO₂ (started beside O124)", "note": "In HSE06 these two charges are never the lowest together. In charge −1 the atoms ended in different forms in HSE06 and r²SCAN, so part of their difference is one of structure.", "HSE06": 0.64, "HISS": 0.74, "TASK": 0.59, "r²SCAN": 0.26}, {"member": "in charge 0, 0.4 Å into the monolayer WS₂ from interface 1, monolayer WS₂ under amorphous HfO₂; in charge −1, 0.9 Å into the amorphous HfO₂ from interface 1, monolayer WS₂ under amorphous HfO₂ (started beside O160)", "note": "In HSE06 these two charges are never the lowest together. In charge −1 the atoms ended in different forms in HSE06 and r²SCAN, so part of their difference is one of structure.", "HSE06": 0.64, "HISS": 0.74, "TASK": 0.6, "r²SCAN": 0.26}, {"member": "in charge 0, 4.3 Å into the amorphous HfO₂ from interface 1, monolayer WS₂ under amorphous HfO₂; in charge −1, 2.6 Å into the amorphous HfO₂ from interface 1, monolayer WS₂ under amorphous HfO₂ (started beside O166)", "note": "In HSE06 these two charges are never the lowest together.", "HSE06": 0.35, "HISS": 0.38, "TASK": 0.24, "r²SCAN": 0.2}, {"member": "in charge 0, 6.0 Å into the amorphous HfO₂ from interface 1, monolayer WS₂ under amorphous HfO₂; in charge −1, 5.1 Å into the amorphous HfO₂ from interface 1, monolayer WS₂ under amorphous HfO₂ (started beside O159)", "note": "In HSE06 these two charges are never the lowest together. In charge 0 the atoms ended in different forms in HSE06 and r²SCAN, so part of their difference is one of structure. In a cell of twice the area, charge +1 relaxed to other bonds, which is part of its change there. In a cell of twice the area, charge 0 ended with carriers in the bands, and with the stack rearranged far from the defect, so it may be bound only by the small cell.", "HSE06": 0.94, "HISS": 1.03, "TASK": 0.71, "r²SCAN": 1.0}], "agreement": {"margin": 0.05, "HISS against HSE06": {"on_each_member's_sign": {"agree": 5, "disagree": 0}, "on_each_pair's_order": {"agree": 9, "disagree": 0, "too_close_to_tell": 1}, "mean_difference": 0.08, "mean_absolute_difference_as_percent_of_the_mean_size": 12.9, "mean_absolute_difference_in_changes_between_members_as_percent_of_their_mean_size": 12.5}, "TASK against HSE06": {"on_each_member's_sign": {"agree": 5, "disagree": 0}, "on_each_pair's_order": {"agree": 9, "disagree": 0, "too_close_to_tell": 1}, "mean_difference": -0.09, "mean_absolute_difference_as_percent_of_the_mean_size": 14.5, "mean_absolute_difference_in_changes_between_members_as_percent_of_their_mean_size": 38.3}, "r²SCAN against HSE06": {"on_each_member's_sign": {"agree": 5, "disagree": 0}, "on_each_pair's_order": {"agree": 8, "disagree": 0, "too_close_to_tell": 2}, "mean_difference": -0.24, "mean_absolute_difference_as_percent_of_the_mean_size": 42.4, "mean_absolute_difference_in_changes_between_members_as_percent_of_their_mean_size": 86.7}}}, {"quantity": "the level +1/−1, in eV over the valence edge of monolayer WS₂", "methods_and_checks": ["Plane-wave PAW DFT, with waves that fade out about a cutoff of 510 eV and end at 561, the one k-point (¼, ¼, ¼) and 0.01 eV of Gaussian smearing. The meta-GGA r²SCAN and the screened hybrid HSE06 each relaxed all the atoms, at a fixed lattice. In this stack r²SCAN has rVV10 and HSE06 has D3(BJ), and the others have no dispersion. In the model that corrects for periodic images, the sheet has its bulk crystal's permittivities over one layer's spacing, and a further 0.6 Å of vacuum, with smoothed edges, parts it from the insulator on each side. That width was fitted to the far atoms' potentials in 58 charged states of such stacks with glasses, and in five with h-BN. Each cell is a periodic stack of 200 to 350 atoms or so, and a charge's images are corrected for in a model of layered dielectrics. Each charge has the lowest form that a search found near that site with the charge kept at the defect. Where a level lies outside the stack's gap, one of its charges is only metastable, and may lie several eV over a form that gives its carrier to the bands. A layer's band edges are calculated apart, in the same functional on a k-mesh, and lined up by the potential at its inner atoms. They are the bulk material's, and lack a thin layer's confinement, though a monolayer's are those of the lone sheet. A crystal's have r²SCAN's shift from spin–orbit coupling, which nothing else has, and a glass's lie in the tails of its bands. Against 10 measured levels of dangling bonds at Si and SiC under SiO₂, HSE06 was 0.58 eV off on average (28% of the gap). That failed our check, as it did no better between like cases than predicting no change. On Si its +1/0 levels were on average 0.31 eV too low (28%), and its 0/−1 levels 0.13 eV too high (12%). On SiC those of a C adatom over a second-layer C, which may not be the measured centre, were 2.01 eV too high (62%). Against 46 measured levels of main-group defects in bulk crystals, placed in the middle of such stacks' channels, HSE06 gave a value for 43, and was 0.13 eV off on average (7% of the gap). That missed our marks, but beat predicting no change between like cases. Against 24 measured levels of transition metals placed likewise, HSE06 was 0.18 eV off on average (13% of the gap). That passed our check. Against 9 measured levels in insulators, which are less surely assigned, HSE06 gave a value for 7, and was 0.54 eV off on average (8% of the insulator's calculated gap), mostly too low. That missed our marks, but beat predicting no change between like cases. Against 36 measured valence offsets at insulators, HSE06 was 0.73 eV off on average (36% of their size), mostly too low. That missed our marks, but beat predicting no change between like cases. HSE06's isotropic hyperfine couplings were a median of 22% from 9 measured ones. That missed our marks, but beat predicting no change between like cases."], "members": [{"member": "in charge +1, 0.2 Å into the amorphous HfO₂ from interface 1, monolayer WS₂ under amorphous HfO₂; in charge −1, 0.9 Å into the amorphous HfO₂ from interface 1, monolayer WS₂ under amorphous HfO₂ (started beside O124)", "note": "In charge −1 the atoms ended in different forms in HSE06 and r²SCAN, so part of their difference is one of structure.", "HSE06": 2.3, "HISS": 2.47, "TASK": 2.24, "r²SCAN": 1.9}, {"member": "in charge +1, 0.2 Å into the amorphous HfO₂ from interface 1, monolayer WS₂ under amorphous HfO₂; in charge −1, 0.9 Å into the amorphous HfO₂ from interface 1, monolayer WS₂ under amorphous HfO₂ (started beside O160)", "note": "In charge −1 the atoms ended in different forms in HSE06 and r²SCAN, so part of their difference is one of structure.", "HSE06": 2.3, "HISS": 2.47, "TASK": 2.23, "r²SCAN": 1.9}, {"member": "in charge +1, 0.4 Å into the amorphous HfO₂ from interface 1, monolayer WS₂ under amorphous HfO₂; in charge −1, 1.0 Å into the amorphous HfO₂ from interface 1, monolayer WS₂ under amorphous HfO₂ (started beside S7)", "note": "In charge +1 and −1 the atoms ended in different forms in HSE06 and r²SCAN, so part of their difference is one of structure.", "HSE06": 2.26, "HISS": 2.43, "TASK": 2.18, "r²SCAN": 1.86}, {"member": "in charge +1, 3.8 Å into the amorphous HfO₂ from interface 1, monolayer WS₂ under amorphous HfO₂; in charge −1, 2.6 Å into the amorphous HfO₂ from interface 1, monolayer WS₂ under amorphous HfO₂ (started beside O166)", "HSE06": 2.36, "HISS": 2.5, "TASK": 2.27, "r²SCAN": 1.99}, {"member": "in charge +1, 5.9 Å into the amorphous HfO₂ from interface 2, monolayer WS₂ over amorphous HfO₂; in charge −1, 5.1 Å into the amorphous HfO₂ from interface 1, monolayer WS₂ under amorphous HfO₂ (started beside O159)", "note": "In charge 0 the atoms ended in different forms in HSE06 and r²SCAN, so part of their difference is one of structure. In a cell of twice the area, charge +1 relaxed to other bonds, which is part of its change there. In a cell of twice the area, charge 0 ended with carriers in the bands, and with the stack rearranged far from the defect, so it may be bound only by the small cell.", "HSE06": 2.82, "HISS": 2.99, "TASK": 2.71, "r²SCAN": 2.49}], "agreement": {"margin": 0.05, "HISS against HSE06": {"on_each_member's_sign": {"agree": 5, "disagree": 0}, "on_each_pair's_order": {"agree": 5, "disagree": 0, "too_close_to_tell": 5}, "mean_difference": 0.164, "mean_absolute_difference_as_percent_of_the_mean_size": 6.8, "mean_absolute_difference_in_changes_between_members_as_percent_of_their_mean_size": 5.1}, "TASK against HSE06": {"on_each_member's_sign": {"agree": 5, "disagree": 0}, "on_each_pair's_order": {"agree": 5, "disagree": 0, "too_close_to_tell": 5}, "mean_difference": -0.082, "mean_absolute_difference_as_percent_of_the_mean_size": 3.4, "mean_absolute_difference_in_changes_between_members_as_percent_of_their_mean_size": 10.2}, "r²SCAN against HSE06": {"on_each_member's_sign": {"agree": 5, "disagree": 0}, "on_each_pair's_order": {"agree": 7, "disagree": 0, "too_close_to_tell": 3}, "mean_difference": -0.38, "mean_absolute_difference_as_percent_of_the_mean_size": 15.8, "mean_absolute_difference_in_changes_between_members_as_percent_of_their_mean_size": 14.4}}}, {"quantity": "the formation energy of charge −1, in eV, with atoms exchanged with their elements and the Fermi level at the valence edge of monolayer WS₂", "methods_and_checks": ["Plane-wave PAW DFT, with waves that fade out about a cutoff of 510 eV and end at 561, the one k-point (¼, ¼, ¼) and 0.01 eV of Gaussian smearing. The meta-GGA r²SCAN and the screened hybrid HSE06 each relaxed all the atoms, at a fixed lattice. In this stack r²SCAN has rVV10 and HSE06 has D3(BJ), and the others have no dispersion. In the model that corrects for periodic images, the sheet has its bulk crystal's permittivities over one layer's spacing, and a further 0.6 Å of vacuum, with smoothed edges, parts it from the insulator on each side. That width was fitted to the far atoms' potentials in 58 charged states of such stacks with glasses, and in five with h-BN. Each cell is a periodic stack of 200 to 350 atoms or so, and a charge's images are corrected for in a model of layered dielectrics. Each charge has the lowest form that a search found near that site with the charge kept at the defect. Where a level lies outside the stack's gap, one of its charges is only metastable, and may lie several eV over a form that gives its carrier to the bands. A layer's band edges are calculated apart, in the same functional on a k-mesh, and lined up by the potential at its inner atoms. They are the bulk material's, and lack a thin layer's confinement, though a monolayer's are those of the lone sheet. A crystal's have r²SCAN's shift from spin–orbit coupling, which nothing else has, and a glass's lie in the tails of its bands. Against 10 measured levels of dangling bonds at Si and SiC under SiO₂, HSE06 was 0.58 eV off on average (28% of the gap). That failed our check, as it did no better between like cases than predicting no change. On Si its +1/0 levels were on average 0.31 eV too low (28%), and its 0/−1 levels 0.13 eV too high (12%). On SiC those of a C adatom over a second-layer C, which may not be the measured centre, were 2.01 eV too high (62%). Against 46 measured levels of main-group defects in bulk crystals, placed in the middle of such stacks' channels, HSE06 gave a value for 43, and was 0.13 eV off on average (7% of the gap). That missed our marks, but beat predicting no change between like cases. Against 24 measured levels of transition metals placed likewise, HSE06 was 0.18 eV off on average (13% of the gap). That passed our check. Against 9 measured levels in insulators, which are less surely assigned, HSE06 gave a value for 7, and was 0.54 eV off on average (8% of the insulator's calculated gap), mostly too low. That missed our marks, but beat predicting no change between like cases. Against 36 measured valence offsets at insulators, HSE06 was 0.73 eV off on average (36% of their size), mostly too low. That missed our marks, but beat predicting no change between like cases. HSE06's isotropic hyperfine couplings were a median of 22% from 9 measured ones. That missed our marks, but beat predicting no change between like cases."], "members": [{"member": "0.9 Å into the amorphous HfO₂ from interface 1, monolayer WS₂ under amorphous HfO₂ (started beside O124)", "note": "In charge −1 the atoms ended in different forms in HSE06 and r²SCAN, so part of their difference is one of structure.", "HSE06": 2.39, "HISS": 2.61, "r²SCAN": 2.02}, {"member": "0.9 Å into the amorphous HfO₂ from interface 1, monolayer WS₂ under amorphous HfO₂ (started beside O160)", "note": "In charge −1 the atoms ended in different forms in HSE06 and r²SCAN, so part of their difference is one of structure.", "HSE06": 2.39, "HISS": 2.62, "r²SCAN": 2.02}, {"member": "1.0 Å into the amorphous HfO₂ from interface 1, monolayer WS₂ under amorphous HfO₂ (started beside S7)", "note": "In charge +1 and −1 the atoms ended in different forms in HSE06 and r²SCAN, so part of their difference is one of structure.", "HSE06": 2.37, "HISS": 2.6, "r²SCAN": 2.02}, {"member": "2.6 Å into the amorphous HfO₂ from interface 1, monolayer WS₂ under amorphous HfO₂ (started beside O166)", "HSE06": 2.91, "HISS": 3.15, "r²SCAN": 2.66}, {"member": "5.1 Å into the amorphous HfO₂ from interface 1, monolayer WS₂ under amorphous HfO₂ (started beside O159)", "note": "In charge 0 the atoms ended in different forms in HSE06 and r²SCAN, so part of their difference is one of structure. In a cell of twice the area, charge +1 relaxed to other bonds, which is part of its change there. In a cell of twice the area, charge 0 ended with carriers in the bands, and with the stack rearranged far from the defect, so it may be bound only by the small cell.", "HSE06": 3.36, "HISS": 3.63, "r²SCAN": 3.1}], "agreement": {"margin": 0.05, "all methods": {"on_each_member's_sign": {"agree": 5, "disagree": 0}, "on_each_pair's_order": {"agree": 7, "disagree": 0, "too_close_to_tell": 3}}, "HISS against HSE06": {"on_each_member's_sign": {"agree": 5, "disagree": 0}, "on_each_pair's_order": {"agree": 7, "disagree": 0, "too_close_to_tell": 3}, "mean_difference": 0.238, "mean_absolute_difference_as_percent_of_the_mean_size": 8.9, "mean_absolute_difference_in_changes_between_members_as_percent_of_their_mean_size": 4.4}, "r²SCAN against HSE06": {"on_each_member's_sign": {"agree": 5, "disagree": 0}, "on_each_pair's_order": {"agree": 7, "disagree": 0, "too_close_to_tell": 3}, "mean_difference": -0.32, "mean_absolute_difference_as_percent_of_the_mean_size": 11.9, "mean_absolute_difference_in_changes_between_members_as_percent_of_their_mean_size": 14.0}}}]}